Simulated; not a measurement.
{"film": "amorphous InGaZnO₄ of low density (5.24 g/cm³)", "defect": "one added H", "method": "Plane-wave PAW DFT in VASP 6.6.1, with the potentials In_d, Ga_d_GW, Zn, O and H, at 450 eV, in a periodic amorphous cell of about 72 metal atoms, made self-consistent at the one k-point (¼, ¼, ¼). Each run begins with a rough one in PBEsol, which in a charged cell gives a BRMIX warning, as it starts from neutral atoms. Every run is a single point at a structure that r²SCAN relaxed in our DFT code, in a cell that a learned potential had quenched. A defect's structure is a minimum from a search about one site. It needn't be the lowest there, nor its charge the stable one. The cell has one defect for about 100 O, and a uniform background cancels any charge. Its O are matched to the perfect film's by the least movement, which also names any vacant site, and a distance from the defect is from the nearest of that site and its H. r²SCAN and LAK are meta-GGAs, and HSE06 is a screened hybrid. A shift is a core electron's binding energy, as XPS sees it, less its element's mean in the perfect cell. An initial-state shift has no hole, and is that of the depth of r²SCAN's 1s level, for the metals too. A shift with the hole comes from the cost in total energy of taking an electron from one atom's O 1s, In 3d, Ga 2p or Zn 2p shell and out of the cell, while the valence electrons relax, without spin, and the atoms and the other core electrons are held. That cost less the 1s level's depth is set against its mean over eight O, or two atoms of that metal, drawn at random from the perfect cell, and the difference is added to the initial-state shift. A defect's cell is aligned with the perfect one on the levels of the half of the atoms that lie furthest from the defect. The atoms described are any hydroxyl's O, the nearest metal to any H on metal and, where electrons are trapped, the nearby metal or pair of metals whose spheres gain most s electrons in r²SCAN. Beside an H, those must also match the metals that hold the electrons in our DFT code. If that leaves no O or no metal, the most changed one is added, which is that within 4 Å whose 1s level the defect moves most, up or down. In, Ga and Zn count as bonded to O within 2.65, 2.35 and 2.5 Å, and to H within 2.45, 2.2 and 2.25, and H to O within 1.3. Sites with no such form, which can be most of them, give no value. Two sites that lead to one form count once, and a quantity is over those that have it in all its methods.", "film's_making": "The film is modelled by 8 cubic, periodic and stoichiometric cells of 168 atoms, with no surface and no hydrogen of their own. A learned potential cooled each from a melt, at 10 K/ps from 1,900 to 700 K, in a swollen box that it then released, which left it less dense, with wider voids. r²SCAN relaxed the cells to zero pressure, though a cube keeps a shear stress of about 1 GPa, and aged them: it put a vacancy (neutral, and +2) or a proton at each O, or a hydride beside each metal atom, relaxed, undid that and relaxed again, and kept any form that was over 0.04 eV lower with no O–O or metal–metal bond. A wider search can still find lower ones. A sputtered or ALD film isn't made so, and its structure may differ.", "known_errors": "An initial-state shift can have the wrong sign beside a defect: in our first 450 or so defects, r²SCAN's hole added 0.4 to 1.0 eV at a hydroxyl, and took 0.3 to 1.0 eV from a metal with trapped electrons, 0.2 ± 0.1 from a hydride's metal and 0.1 ± 0.2 from an O beside a vacancy. Beside a charged defect that was alone, with no free carriers, the shifts would be roughly 0.2 eV higher for each positive charge and lower for each negative one, which can be 100% of them, and that isn't added. The few drawn atoms leave the zero of the shifts with a hole unsure by about 0.04 eV, or 8% of a shift of 0.5 eV. In five defects' cells, a cutoff of 600 eV or four k-points moved r²SCAN's shifts by at most 0.01 eV, or 2% of their mean size. Between gases, such shifts were within about 5% of those of PySCF with all electrons, though each metal had only two or three gases. No larger cell was tried, and no second code has repeated a film.", "lab_check": "Against hydroxyls' measured O 1s shifts in eight crystalline hydroxides and oxyhydroxides, r²SCAN's were 14% (0.16 eV) off on average, mostly too small, which passes our bar of 25%. LAK's and HSE06's were 12% off. In amorphous InGaZnO₄, ZnGa₂O₄ and ZnAl₂O₄, seven separations of O 1s from a metal's line, less the same in that metal's own oxide, were 92% (0.23 eV) off in r²SCAN, which misses that bar, though the sources themselves scatter by 0.1 to 0.3 eV. The shifts of metal–metal bonds in GaSe and InSe had the right sign and were 33% too small, but are too few for a test. No shift at a vacancy or a hydride was checked.", "summary_of": "XPS shifts", "density_g/cm³": 5.24, "cells": 8, "the Ga 2p shift of a metal with a share of the trapped electrons at charge −1 (with two electrons trapped on metals), with the hole, in eV": {"values": 11, "how_many_of_those_are_of_a_form_that": {"leaves a lasting rearrangement of the film": 9, "is of a sort that in HSE06 is almost never as stable as charge +1, except in Ga-rich films with no In": 11}, "mean": {"r²SCAN": -0.36, "LAK": -0.38, "HSE06": -0.4}, "standard_deviation": {"r²SCAN": 0.18, "LAK": 0.18, "HSE06": 0.18}, "least": {"r²SCAN": -0.73, "LAK": -0.77, "HSE06": -0.77}, "most": {"r²SCAN": -0.13, "LAK": -0.14, "HSE06": -0.16}}, "the Ga 2p shift of the most changed metal within 4 Å at charge +1, with the hole, in eV": {"values": 13, "how_many_of_those_are_of_a_form_that": {"leaves a lasting rearrangement of the film": 1, "lies over another that a wider search found at its site": 2, "relaxes to another structure in HSE06": 1}, "mean": {"r²SCAN": 0.27, "LAK": 0.28, "HSE06": 0.29}, "standard_deviation": {"r²SCAN": 0.22, "LAK": 0.23, "HSE06": 0.23}, "least": {"r²SCAN": -0.03, "LAK": -0.04, "HSE06": -0.03}, "most": {"r²SCAN": 0.63, "LAK": 0.67, "HSE06": 0.69}}, "the Ga 2p shift of the nearest metal to an H on metal at charge −1, with the hole, in eV": {"values": 10, "how_many_of_those_are_of_a_form_that": {"is of a sort that usually isn't the lowest at this charge": 10}, "mean": {"r²SCAN": -0.16, "LAK": -0.14, "HSE06": -0.18}, "standard_deviation": {"r²SCAN": 0.25, "LAK": 0.26, "HSE06": 0.27}, "least": {"r²SCAN": -0.61, "LAK": -0.59, "HSE06": -0.64}, "most": {"r²SCAN": 0.16, "LAK": 0.18, "HSE06": 0.14}, "mean_by_the_atom's_neighbours,_or_for_a_hydroxyl's_H_by_its_O's": {"3 O and 1 H (5 values)": {"r²SCAN": -0.11, "LAK": -0.12, "HSE06": -0.13}, "4 O and 1 H (5 values)": {"r²SCAN": -0.2, "LAK": -0.16, "HSE06": -0.23}}}, "the In 3d shift of a metal with a share of the trapped electrons at charge −1 (with two electrons trapped on metals), with the hole, in eV": {"values": 37, "how_many_of_those_are_of_a_form_that": {"is shallow in r²SCAN, and may ionise in a larger cell": 9, "leaves a lasting rearrangement of the film": 23, "lies over another that a wider search found at its site": 4, "is of a sort that in HSE06 is almost never as stable as charge +1, except in Ga-rich films with no In": 37, "relaxes to another structure in HSE06": 3}, "mean": {"r²SCAN": -0.38, "LAK": -0.37, "HSE06": -0.44}, "standard_deviation": {"r²SCAN": 0.38, "LAK": 0.38, "HSE06": 0.43}, "least": {"r²SCAN": -1.25, "LAK": -1.24, "HSE06": -1.51}, "most": {"r²SCAN": 0.4, "LAK": 0.38, "HSE06": 0.48}, "mean_by_the_atom's_neighbours,_or_for_a_hydroxyl's_H_by_its_O's": {"3 O (20 values)": {"r²SCAN": -0.35, "LAK": -0.34, "HSE06": -0.4}, "4 O (14 values)": {"r²SCAN": -0.4, "LAK": -0.4, "HSE06": -0.46}}}, "the In 3d shift of the most changed metal within 4 Å at charge +1, with the hole, in eV": {"values": 7, "how_many_of_those_are_of_a_form_that": {"leaves a lasting rearrangement of the film": 4, "lies over another that a wider search found at its site": 2}, "mean": {"r²SCAN": 0.24, "LAK": 0.23, "HSE06": 0.27}, "standard_deviation": {"r²SCAN": 0.24, "LAK": 0.25, "HSE06": 0.27}, "least": {"r²SCAN": -0.11, "LAK": -0.09, "HSE06": -0.11}, "most": {"r²SCAN": 0.65, "LAK": 0.67, "HSE06": 0.76}}, "the In 3d shift of the nearest metal to an H on metal at charge −1, with the hole, in eV": {"values": 10, "how_many_of_those_are_of_a_form_that": {"is of a sort that usually isn't the lowest at this charge": 10, "leaves a lasting rearrangement of the film": 3}, "mean": {"r²SCAN": -0.25, "LAK": -0.25, "HSE06": -0.27}, "standard_deviation": {"r²SCAN": 0.31, "LAK": 0.31, "HSE06": 0.33}, "least": {"r²SCAN": -0.59, "LAK": -0.58, "HSE06": -0.64}, "most": {"r²SCAN": 0.42, "LAK": 0.41, "HSE06": 0.46}, "mean_by_the_atom's_neighbours,_or_for_a_hydroxyl's_H_by_its_O's": {"4 O and 1 H (5 values)": {"r²SCAN": -0.23, "LAK": -0.23, "HSE06": -0.24}, "5 O and 1 H (5 values)": {"r²SCAN": -0.27, "LAK": -0.26, "HSE06": -0.3}}}, "the O 1s shift of a hydroxyl's O at charge +1, with the hole, in eV": {"values": 36, "how_many_of_those_are_of_a_form_that": {"leaves a lasting rearrangement of the film": 9, "lies over another that a wider search found at its site": 7, "relaxes to another structure in HSE06": 1}, "mean": {"r²SCAN": 1.55, "LAK": 1.68, "HSE06": 1.58}, "standard_deviation": {"r²SCAN": 0.47, "LAK": 0.47, "HSE06": 0.49}, "least": {"r²SCAN": 0.5, "LAK": 0.63, "HSE06": 0.45}, "most": {"r²SCAN": 2.22, "LAK": 2.32, "HSE06": 2.28}, "mean_by_the_atom's_neighbours,_or_for_a_hydroxyl's_H_by_its_O's": {"GaZn (5 values)": {"r²SCAN": 1.57, "LAK": 1.68, "HSE06": 1.6}, "In2 (4 values)": {"r²SCAN": 1.12, "LAK": 1.26, "HSE06": 1.14}, "In2Zn (6 values)": {"r²SCAN": 1.38, "LAK": 1.52, "HSE06": 1.39}, "InGa (5 values)": {"r²SCAN": 1.68, "LAK": 1.82, "HSE06": 1.73}, "InGaZn (3 values)": {"r²SCAN": 2.01, "LAK": 2.14, "HSE06": 2.05}, "InZn2 (3 values)": {"r²SCAN": 2.08, "LAK": 2.2, "HSE06": 2.12}, "Zn3 (3 values)": {"r²SCAN": 1.39, "LAK": 1.49, "HSE06": 1.39}}}, "the O 1s shift of a hydroxyl's O at charge −1 (with two electrons trapped on metals), with the hole, in eV": {"values": 34, "how_many_of_those_are_of_a_form_that": {"is shallow in r²SCAN, and may ionise in a larger cell": 8, "leaves a lasting rearrangement of the film": 23, "lies over another that a wider search found at its site": 4, "is of a sort that in HSE06 is almost never as stable as charge +1, except in Ga-rich films with no In": 34, "relaxes to another structure in HSE06": 2}, "mean": {"r²SCAN": 1.03, "LAK": 1.14, "HSE06": 1.02}, "standard_deviation": {"r²SCAN": 0.41, "LAK": 0.42, "HSE06": 0.43}, "least": {"r²SCAN": 0.05, "LAK": 0.12, "HSE06": 0.0}, "most": {"r²SCAN": 1.74, "LAK": 1.83, "HSE06": 1.76}, "mean_by_the_atom's_neighbours,_or_for_a_hydroxyl's_H_by_its_O's": {"GaZn (3 values)": {"r²SCAN": 1.19, "LAK": 1.3, "HSE06": 1.2}, "In2Zn (6 values)": {"r²SCAN": 1.32, "LAK": 1.44, "HSE06": 1.32}, "In3 (3 values)": {"r²SCAN": 1.19, "LAK": 1.34, "HSE06": 1.19}, "InGa (6 values)": {"r²SCAN": 0.96, "LAK": 1.07, "HSE06": 0.96}, "InZn (7 values)": {"r²SCAN": 0.78, "LAK": 0.9, "HSE06": 0.76}, "InZn2 (4 values)": {"r²SCAN": 1.25, "LAK": 1.36, "HSE06": 1.24}}}, "the O 1s shift of the most changed O within 4 Å at charge −1, with the hole, in eV": {"values": 32, "how_many_of_those_are_of_a_form_that": {"leaves a lasting rearrangement of the film": 9, "is of a sort that usually isn't the lowest at this charge": 32, "relaxes to another structure in HSE06": 1}, "mean": {"r²SCAN": -0.34, "LAK": -0.34, "HSE06": -0.36}, "standard_deviation": {"r²SCAN": 0.44, "LAK": 0.45, "HSE06": 0.46}, "least": {"r²SCAN": -1.46, "LAK": -1.51, "HSE06": -1.52}, "most": {"r²SCAN": 0.46, "LAK": 0.5, "HSE06": 0.49}, "mean_by_the_atom's_neighbours,_or_for_a_hydroxyl's_H_by_its_O's": {"Ga2Zn (4 values)": {"r²SCAN": -0.07, "LAK": -0.06, "HSE06": -0.08}, "GaZn2 (4 values)": {"r²SCAN": -0.34, "LAK": -0.34, "HSE06": -0.39}, "InGa2 (3 values)": {"r²SCAN": -0.03, "LAK": 0.0, "HSE06": -0.02}, "InGaZn (4 values)": {"r²SCAN": -0.43, "LAK": -0.42, "HSE06": -0.45}, "InGaZn2 (3 values)": {"r²SCAN": -0.29, "LAK": -0.3, "HSE06": -0.31}}}, "the Zn 2p shift of a metal with a share of the trapped electrons at charge −1 (with two electrons trapped on metals), with the hole, in eV": {"values": 5, "how_many_of_those_are_of_a_form_that": {"is shallow in r²SCAN, and may ionise in a larger cell": 1, "leaves a lasting rearrangement of the film": 4, "is of a sort that in HSE06 is almost never as stable as charge +1, except in Ga-rich films with no In": 5}, "mean": {"r²SCAN": 0.16, "LAK": 0.13, "HSE06": 0.11}, "standard_deviation": {"r²SCAN": 0.33, "LAK": 0.33, "HSE06": 0.34}, "least": {"r²SCAN": -0.19, "LAK": -0.21, "HSE06": -0.25}, "most": {"r²SCAN": 0.64, "LAK": 0.61, "HSE06": 0.63}}, "the Zn 2p shift of the most changed metal within 4 Å at charge +1, with the hole, in eV": {"values": 16, "how_many_of_those_are_of_a_form_that": {"lies over another that a wider search found at its site": 3, "leaves a lasting rearrangement of the film": 4}, "mean": {"r²SCAN": 0.33, "LAK": 0.33, "HSE06": 0.34}, "standard_deviation": {"r²SCAN": 0.3, "LAK": 0.29, "HSE06": 0.33}, "least": {"r²SCAN": -0.16, "LAK": -0.15, "HSE06": -0.22}, "most": {"r²SCAN": 1.02, "LAK": 0.96, "HSE06": 1.08}, "mean_by_the_atom's_neighbours,_or_for_a_hydroxyl's_H_by_its_O's": {"3 O (4 values)": {"r²SCAN": 0.6, "LAK": 0.58, "HSE06": 0.63}, "4 O (12 values)": {"r²SCAN": 0.24, "LAK": 0.25, "HSE06": 0.24}}}, "the Zn 2p shift of the nearest metal to an H on metal at charge −1, with the hole, in eV": {"values": 12, "how_many_of_those_are_of_a_form_that": {"leaves a lasting rearrangement of the film": 6, "is of a sort that usually isn't the lowest at this charge": 12, "relaxes to another structure in HSE06": 1}, "mean": {"r²SCAN": -0.12, "LAK": -0.13, "HSE06": -0.16}, "standard_deviation": {"r²SCAN": 0.32, "LAK": 0.34, "HSE06": 0.33}, "least": {"r²SCAN": -0.54, "LAK": -0.56, "HSE06": -0.58}, "most": {"r²SCAN": 0.39, "LAK": 0.4, "HSE06": 0.35}}, "the change from the perfect film in the mean initial-state shift of the O other than a hydroxyl's within 4 Å of the defect at charge +1, in eV": {"values": 36, "how_many_of_those_are_of_a_form_that": {"leaves a lasting rearrangement of the film": 9, "lies over another that a wider search found at its site": 7, "relaxes to another structure in HSE06": 1}, "mean": {"r²SCAN": 0.12}, "standard_deviation": {"r²SCAN": 0.08}, "least": {"r²SCAN": -0.07}, "most": {"r²SCAN": 0.23}}, "the change from the perfect film in the mean initial-state shift of the O other than a hydroxyl's within 4 Å of the defect at charge −1 (with two electrons trapped on metals), in eV": {"values": 34, "how_many_of_those_are_of_a_form_that": {"is shallow in r²SCAN, and may ionise in a larger cell": 8, "leaves a lasting rearrangement of the film": 23, "lies over another that a wider search found at its site": 4, "is of a sort that in HSE06 is almost never as stable as charge +1, except in Ga-rich films with no In": 34, "relaxes to another structure in HSE06": 2}, "mean": {"r²SCAN": -0.09}, "standard_deviation": {"r²SCAN": 0.11}, "least": {"r²SCAN": -0.3}, "most": {"r²SCAN": 0.07}}, "the change from the perfect film in the mean initial-state shift of the O within 4 Å of the defect at charge −1, in eV": {"values": 32, "how_many_of_those_are_of_a_form_that": {"leaves a lasting rearrangement of the film": 9, "is of a sort that usually isn't the lowest at this charge": 32, "relaxes to another structure in HSE06": 1}, "mean": {"r²SCAN": -0.11}, "standard_deviation": {"r²SCAN": 0.11}, "least": {"r²SCAN": -0.27}, "most": {"r²SCAN": 0.21}}, "the change from the perfect film in the number of the cell's O other than a hydroxyl's with an initial-state shift of over +0.8 eV at charge +1": {"values": 36, "how_many_of_those_are_of_a_form_that": {"leaves a lasting rearrangement of the film": 9, "lies over another that a wider search found at its site": 7, "relaxes to another structure in HSE06": 1}, "mean": {"r²SCAN": 0.78}, "standard_deviation": {"r²SCAN": 0.96}, "least": {"r²SCAN": -1.0}, "most": {"r²SCAN": 3.0}}, "the change from the perfect film in the number of the cell's O other than a hydroxyl's with an initial-state shift of over +0.8 eV at charge −1 (with two electrons trapped on metals)": {"values": 34, "how_many_of_those_are_of_a_form_that": {"is shallow in r²SCAN, and may ionise in a larger cell": 8, "leaves a lasting rearrangement of the film": 23, "lies over another that a wider search found at its site": 4, "is of a sort that in HSE06 is almost never as stable as charge +1, except in Ga-rich films with no In": 34, "relaxes to another structure in HSE06": 2}, "mean": {"r²SCAN": -0.24}, "standard_deviation": {"r²SCAN": 1.16}, "least": {"r²SCAN": -3.0}, "most": {"r²SCAN": 2.0}}, "the change from the perfect film in the number of the cell's O with an initial-state shift of over +0.8 eV at charge −1": {"values": 32, "how_many_of_those_are_of_a_form_that": {"leaves a lasting rearrangement of the film": 9, "is of a sort that usually isn't the lowest at this charge": 32, "relaxes to another structure in HSE06": 1}, "mean": {"r²SCAN": 0.25}, "standard_deviation": {"r²SCAN": 0.95}, "least": {"r²SCAN": -2.0}, "most": {"r²SCAN": 2.0}}}